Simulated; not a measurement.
{"formula": "Na2S", "space_group": "Fm-3m", "property": "band gap under pressure", "method": {"name": "r²SCAN, from cells of slightly less and more volume with the shape and atoms relaxed, at 0 K", "program": "dft", "known_error": "In our tests of r²SCAN on nine mostly stiff crystals without moments, the gap's dE/d ln V was on average 1.0 eV from the measured one and its dE/dP 7 meV per GPa, though a soft crystal's error per GPa can be many times that."}, "notes": ["The remaining notes are on the crystal's structure and ground state.", "The gap in r²SCAN is typically 20 to 30% too narrow, by our tests."], "caution": "The crystal's structure or ground state is in some doubt; see the notes after the results.", "values": {"gap_slope_with_pressure_meV_per_GPa": 114, "gap_slope_with_log_volume_eV": -3.52, "least_direct_gap_slope_with_log_volume_eV": -3.52, "hydrostatic_bulk_modulus_GPa": 30.9}, "measured": ["Measured: bulk modulus 49.4 GPa (antifluorite).", "Measured: bulk modulus 49.4 GPa (antifluorite, isothermal, literature value used as model input)."], "structure": {"cell": {"a": 6.509}, "sites": [["Na", "8c", 0.25, 0.25, 0.25], ["S", "4a", 0, 0, 0]], "relaxed_in": "r²SCAN", "starting_structure": "a measured one from the Crystallography Open Database"}, "ground_state": {"method": "r²SCAN", "program": "dft", "energy_above_hull_meV_per_atom": 0, "band_gap_eV": 3.09, "magnetic_order": "none"}, "notes_on_the_results": {"notes": ["With 2% less and more volume (steps of 0.02 in ln V), and the shape and atoms relaxed, the pressure changes by +0.64 and −0.59 GPa, which is a bulk modulus of 30.9 GPa.", "The r²SCAN gap changes by +71 meV when squeezed and by −70 meV when stretched, so dE/d ln V is −3.52 eV and dE/dP is 114.0 meV per GPa.", "The gap stays direct, so the least direct gap has nearly the same slope.", "The remaining notes are on the crystal's structure and ground state.", "Learned potentials relaxed some other structures of this formula and put them higher, and DFT didn't calculate them, so one may still be lower."]}, "run_times": {"this_property": ["r²SCAN relaxation in a fixed cell, 3 runs (3 atoms, 8×8×8 k-mesh, 1 step): 2 to 5 s each on 4 vCPUs (AMD EPYC), summing to 12 s.", "r²SCAN single point with band energies, 3 runs (3 atoms, 5×5×5 k-mesh, bands at 32 k-points): 4 to 6 s each on 4 vCPUs (AMD EPYC), summing to 16 s.", "Together these used 1.9 vCPU-minutes."]}}